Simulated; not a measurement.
{"formula": "Ga2O3", "crystal": "β-Ga2O3", "space_group": "C2/m", "property": "how much a point defect lowers the lattice thermal conductivity", "of": {"defect": "Pb on Ga's site", "site": "4i (0.3412, 0, 0.1853)", "charge": 1, "unpaired_electrons": 0, "guest's_distance_from_that_site_in_r²SCAN_Å": 0.06, "masses_amu": {"Pb": 207.2, "Ga": 69.7}, "1e20_per_cm3_as_percent_of_the_atoms": 0.11}, "series": ["Defects on Ga's site in β-Ga2O3, at a charge of +1, as scatterers of heat", "Pb on Ga's site in β-Ga2O3, at each charge, as a scatterer of heat", "Pb on Ga's site in different crystals, at a charge of +1, as a scatterer of heat"], "method": {"programs": "VASP 6.6.1 for the forces, phono3py 4.13 for three-phonon scattering and the Boltzmann equation, FourPhonon 1.3 for four-phonon scattering, and our own scripts for the sum over the three lowest branches, isotope scattering (by Tamura's formula), relaxations, force constants and T-matrix", "steps": ["The defect's spin and starting structure were taken from a separate search of ours in VASP, among several structures. By that search's energies in r²SCAN, set against HSE06's band edges, this is its stable charge for Fermi levels from 0 to 3.32 eV above the valence-band top, in a gap of 4.2 eV.", "It was relaxed in r²SCAN in supercells of 90 and 160 sites, and from r²SCAN's structure in HSE06 and in PBEsol in 90, each at that method's own lattice constants, in a uniform background charge. Its distances and stretching constants are given for the large supercell in r²SCAN, and for the small one in the other two.", "In each of those, force constants were calculated for the guest and its first neighbours, and for any far-moved or spin-bearing atoms and their neighbours, by moves of ±0.02 Å, with symmetry used for equivalent atoms. In r²SCAN's small supercell that was done for the nearest 16 atoms, out to about the second neighbours, and every method takes the outer ones' part from there. HSE06 and PBEsol take the change from the small supercell to the large one from r²SCAN. Further out, to about 9 Å, the change in the force constants comes from the defect's strain and the pure crystal's third-order constants.", "Each phonon's rate of scattering is the T-matrix's, which holds to all orders for one defect in an endless crystal (after Mingo and others, 2010). It's averaged over the defect's orientations, multiplied by the concentration, and added to the phonon's other rates. A rate that is given for a frequency is a weighted mean over the phonons within about 12% of it, each scaled to it as the fourth power (or within about 20% and as the square, for the pure crystal's). So near a sharp resonance it can be far from the rate at that very frequency. Mass and bonds interfere, so their separate parts don't add up to the whole. A resonance here is a frequency at which one scattering channel's phase shift rises through an odd multiple of π/2, where that channel scatters as strongly as it can. It may be sharp or very broad, and is counted only if the shift goes on by at least 0.1π before it falls back. The shifts are found with the crystal's spectrum smoothed over about 0.2% of its highest frequency, so a resonance that needs a sharper feature of that spectrum, such as a flat band's edge, isn't counted. In 200 tests on coarser grids of frequencies and wavevectors, 96% gave the same result within 3%. In the others the lowest resonance moved by up to 60%, or was found on only one grid.", "The pure crystal was relaxed in each method, at 0 K and with no thermal expansion. HSE06's was relaxed in r²SCAN with the hybrid's change in the forces and stress added, as found in a supercell of 90 atoms.", "Its harmonic force constants come from moving each atom by ±0.02 Å, in r²SCAN in a supercell of 160 atoms. HSE06's and PBEsol's are those, plus the method's own difference from r²SCAN in 90 atoms. Each supercell has one k-point, away from Γ, and a cutoff of 420 eV. The dipoles' long-range part has VASP's Born charges in PBEsol, and the electronic permittivity in r²SCAN from our DFT code. It's multiplied by 1.05 in HSE06 and 0.91 in PBEsol, as fitted to their distant force constants.", "Its third- and fourth-order constants were fitted to the forces in small, randomly shaken supercells, in r²SCAN and in PBEsol. HSE06 has no fit of its own. It takes r²SCAN's, with the third order multiplied by 0.99, the ratio of the two methods' cubic forces in one shaken supercell.", "The conductivity is the lattice's alone, with three-phonon, four-phonon and natural isotope scattering, and is a mean over directions unless one is named. Relaxation times were summed over a mesh of 2,990 wavevectors, except in the three lowest branches, which our own script summed over 6,000 distinct ones that crowd towards Γ. There the three- and four-phonon rates are interpolated, with the three-phonon ones near Γ calculated on meshes two and four times as fine. For longer waves than were calculated, both are taken to fall as the square of the frequency. What the full solution of the Boltzmann equation adds to the relaxation times' result was taken from a mesh of 126 wavevectors, and the tunnelling between branches was added."], "known_error": "This method missed our pass mark against measurements at 300 K. For 11 impurities that give few free carriers, r²SCAN's added thermal resistivity is typically off by a factor of 1.6, either way, where the mark was 1.5. The worst three are off by 2.5 to 3, and the conductivity itself typically by 22%. Of 21 pairs of their samples that differ clearly, 15 are in the right order. A twelfth impurity gave no result. No oxide is in that check. It's much worse for dopants that give free carriers. For five in Si, 3C-SiC and GaN, the measured added resistivity is typically four times r²SCAN's, and can be far more, probably because the carriers' own scattering is left out. So these values aren't those of a crystal with that many free carriers. The change in the force constants is cut off beyond the nearest atoms, in every method alike. Against r²SCAN's own forces for a frozen sound wave, on ten dopants, that put the bonds' part of the scattering off by about 10% in the middle of the acoustic band, and by a typical factor of 1.5 (2.7 at worst) at the lowest frequencies tested, either way. Against published calculations of 12 defects, r²SCAN's added resistivity is within 40% for nine. For three shallow dopants it's about two to four times smaller than theirs, which we haven't explained."}, "results": {"r²SCAN": {"mean_conductivity_at_300_K_without_free_carriers_W_per_m_K": {"pure": 19.0, "1e17 per cm³": 19.0, "1e18 per cm³": 18.9, "1e19 per cm³": 18.2, "1e20 per cm³": 14.5, "1e21 per cm³": 8.06}, "defects_per_cm3_that_lower_it_by": {"a tenth": 2.6e+19, "half": 5.8e+20}, "with_1e20_defects_per_cm3": {"fall_at_300_K_percent": 24, "added_thermal_resistivity_at_300_K_m_K_per_kW": 16, "conductivity_at_300_K_with_part_of_the_scattering_W_per_m_K": {"the change of mass alone": 15.5, "the change of the bonds alone": 17.4}, "other_conductivities_W_per_m_K": {"along a, at 300 K": {"pure": 14.1, "with_defects": 10.8}, "along b, at 300 K": {"pure": 24.5, "with_defects": 18.7}, "across a and b, at 300 K": {"pure": 18.6, "with_defects": 13.9}, "at 200 K": {"pure": 32.5, "with_defects": 21.7}, "at 400 K": {"pure": 13.6, "with_defects": 11.0}, "at 600 K": {"pure": 8.71, "with_defects": 7.57}, "with boundaries that limit free paths to 20 nm, at 300 K": {"pure": 6.17, "with_defects": 5.28}, "with boundaries that limit free paths to 100 nm, at 300 K": {"pure": 10.2, "with_defects": 7.87}, "with boundaries that limit free paths to 1000 nm, at 300 K": {"pure": 15.0, "with_defects": 11.0}}, "below_which_half_of_the_heat_is_carried_by_relaxation_times_at_300_K": {"frequency_THz": {"pure": 2.3}, "free_path_nm": {"pure": 79}}, "mean_scattering_rates_of_phonons_at_300_K_per_ns": {"1 THz": {"by_the_defects": 0.66, "by_their_mass_alone": 0.38, "by_their_bonds_alone": 0.12, "in_the_pure_crystal": 16}, "1.5 THz": {"by_the_defects": 6.0, "by_their_mass_alone": 2.7, "by_their_bonds_alone": 0.7, "in_the_pure_crystal": 36}, "2 THz": {"by_the_defects": 63, "by_their_mass_alone": 17, "by_their_bonds_alone": 3.0, "in_the_pure_crystal": 63}, "3 THz": {"by_the_defects": 96, "by_their_mass_alone": 100, "by_their_bonds_alone": 27, "in_the_pure_crystal": 130}, "4 THz": {"by_the_defects": 69, "by_their_mass_alone": 53, "by_their_bonds_alone": 43, "in_the_pure_crystal": 210}, "6 THz": {"by_the_defects": 67, "by_their_mass_alone": 28, "by_their_bonds_alone": 47, "in_the_pure_crystal": 320}}}, "lowest_resonance": {"frequency_THz": 2.3}, "the_guest's_neighbours": [{"to": "3 O", "distance_Å": 2.11, "stretching_constant_eV_per_Å2": 10.4}, {"to": "1 O", "distance_Å": 2.17, "stretching_constant_eV_per_Å2": 7.3}, {"to": "2 O", "distance_Å": 2.21, "stretching_constant_eV_per_Å2": 5.7}], "Ga's_neighbours_in_the_pure_crystal": [{"to": "3 O", "distance_Å": 1.95, "stretching_constant_eV_per_Å2": 6.1}, {"to": "1 O", "distance_Å": 2.01, "stretching_constant_eV_per_Å2": 3.3}, {"to": "2 O", "distance_Å": 2.08, "stretching_constant_eV_per_Å2": 1.2}], "principal_stiffnesses_against_moving_that_atom_alone_eV_per_Å2": {"Pb": [19.1, 26.6, 30.9], "Ga in the pure crystal": [13.7, 18.4, 19.8]}}, "HSE06": {"mean_conductivity_at_300_K_without_free_carriers_W_per_m_K": {"pure": 16.4, "1e17 per cm³": 16.4, "1e18 per cm³": 16.4, "1e19 per cm³": 15.8, "1e20 per cm³": 13.0, "1e21 per cm³": 7.59}, "defects_per_cm3_that_lower_it_by": {"a tenth": 3.4e+19, "half": 7.7e+20}, "with_1e20_defects_per_cm3": {"fall_at_300_K_percent": 21, "added_thermal_resistivity_at_300_K_m_K_per_kW": 16, "conductivity_at_300_K_with_part_of_the_scattering_W_per_m_K": {"the change of mass alone": 13.6, "the change of the bonds alone": 15.4}, "other_conductivities_W_per_m_K": {"along a, at 300 K": {"pure": 12.1, "with_defects": 9.72}, "along b, at 300 K": {"pure": 20.9, "with_defects": 16.7}, "across a and b, at 300 K": {"pure": 16.3, "with_defects": 12.7}, "at 200 K": {"pure": 27.7, "with_defects": 19.6}, "at 400 K": {"pure": 11.8, "with_defects": 9.91}, "at 600 K": {"pure": 7.61, "with_defects": 6.8}, "with boundaries that limit free paths to 20 nm, at 300 K": {"pure": 5.65, "with_defects": 4.94}, "with boundaries that limit free paths to 100 nm, at 300 K": {"pure": 9.04, "with_defects": 7.26}, "with boundaries that limit free paths to 1000 nm, at 300 K": {"pure": 13.1, "with_defects": 10.0}}, "below_which_half_of_the_heat_is_carried_by_relaxation_times_at_300_K": {"frequency_THz": {"pure": 2.2}, "free_path_nm": {"pure": 74}}, "mean_scattering_rates_of_phonons_at_300_K_per_ns": {"1 THz": {"by_the_defects": 0.57, "by_their_mass_alone": 0.38, "by_their_bonds_alone": 0.098, "in_the_pure_crystal": 21}, "1.5 THz": {"by_the_defects": 4.8, "by_their_mass_alone": 2.7, "by_their_bonds_alone": 0.59, "in_the_pure_crystal": 47}, "2 THz": {"by_the_defects": 44, "by_their_mass_alone": 18, "by_their_bonds_alone": 2.7, "in_the_pure_crystal": 82}, "3 THz": {"by_the_defects": 95, "by_their_mass_alone": 110, "by_their_bonds_alone": 19, "in_the_pure_crystal": 160}, "4 THz": {"by_the_defects": 74, "by_their_mass_alone": 54, "by_their_bonds_alone": 43, "in_the_pure_crystal": 280}, "6 THz": {"by_the_defects": 65, "by_their_mass_alone": 29, "by_their_bonds_alone": 42, "in_the_pure_crystal": 380}}}, "lowest_resonance": {"frequency_THz": 2.3}, "the_guest's_neighbours": [{"to": "3 O", "distance_Å": 2.09, "stretching_constant_eV_per_Å2": 10.9}, {"to": "1 O", "distance_Å": 2.15, "stretching_constant_eV_per_Å2": 7.7}, {"to": "2 O", "distance_Å": 2.19, "stretching_constant_eV_per_Å2": 5.9}], "Ga's_neighbours_in_the_pure_crystal": [{"to": "2 O", "distance_Å": 1.94, "stretching_constant_eV_per_Å2": 5.8}, {"to": "1 O", "distance_Å": 1.94, "stretching_constant_eV_per_Å2": 5.4}, {"to": "1 O", "distance_Å": 2.01, "stretching_constant_eV_per_Å2": 3.1}, {"to": "2 O", "distance_Å": 2.08, "stretching_constant_eV_per_Å2": 0.8}], "principal_stiffnesses_against_moving_that_atom_alone_eV_per_Å2": {"Pb": [20.0, 27.6, 32.2], "Ga in the pure crystal": [13.3, 17.4, 19.4]}}, "PBEsol": {"mean_conductivity_at_300_K_without_free_carriers_W_per_m_K": {"pure": 17.2, "1e17 per cm³": 17.2, "1e18 per cm³": 17.1, "1e19 per cm³": 16.5, "1e20 per cm³": 13.3, "1e21 per cm³": 7.42}, "defects_per_cm3_that_lower_it_by": {"a tenth": 2.9e+19, "half": 6.2e+20}, "with_1e20_defects_per_cm3": {"fall_at_300_K_percent": 23, "added_thermal_resistivity_at_300_K_m_K_per_kW": 17, "conductivity_at_300_K_with_part_of_the_scattering_W_per_m_K": {"the change of mass alone": 14.2, "the change of the bonds alone": 15.8}, "other_conductivities_W_per_m_K": {"along a, at 300 K": {"pure": 12.5, "with_defects": 9.71}, "along b, at 300 K": {"pure": 22.4, "with_defects": 17.3}, "across a and b, at 300 K": {"pure": 16.8, "with_defects": 12.7}, "at 200 K": {"pure": 29.1, "with_defects": 19.8}, "at 400 K": {"pure": 12.3, "with_defects": 10.1}, "at 600 K": {"pure": 7.93, "with_defects": 6.95}, "with boundaries that limit free paths to 20 nm, at 300 K": {"pure": 5.83, "with_defects": 5.02}, "with boundaries that limit free paths to 100 nm, at 300 K": {"pure": 9.48, "with_defects": 7.42}, "with boundaries that limit free paths to 1000 nm, at 300 K": {"pure": 13.8, "with_defects": 10.2}}, "below_which_half_of_the_heat_is_carried_by_relaxation_times_at_300_K": {"frequency_THz": {"pure": 2.2}, "free_path_nm": {"pure": 72}}, "mean_scattering_rates_of_phonons_at_300_K_per_ns": {"1 THz": {"by_the_defects": 0.8, "by_their_mass_alone": 0.45, "by_their_bonds_alone": 0.15, "in_the_pure_crystal": 18}, "1.5 THz": {"by_the_defects": 7.8, "by_their_mass_alone": 3.4, "by_their_bonds_alone": 0.88, "in_the_pure_crystal": 40}, "2 THz": {"by_the_defects": 85, "by_their_mass_alone": 24, "by_their_bonds_alone": 4.1, "in_the_pure_crystal": 70}, "3 THz": {"by_the_defects": 88, "by_their_mass_alone": 89, "by_their_bonds_alone": 36, "in_the_pure_crystal": 140}, "4 THz": {"by_the_defects": 62, "by_their_mass_alone": 47, "by_their_bonds_alone": 40, "in_the_pure_crystal": 230}, "6 THz": {"by_the_defects": 66, "by_their_mass_alone": 24, "by_their_bonds_alone": 45, "in_the_pure_crystal": 350}}}, "lowest_resonance": {"frequency_THz": 2.1}, "the_guest's_neighbours": [{"to": "3 O", "distance_Å": 2.11, "stretching_constant_eV_per_Å2": 10.0}, {"to": "1 O", "distance_Å": 2.18, "stretching_constant_eV_per_Å2": 7.0}, {"to": "2 O", "distance_Å": 2.21, "stretching_constant_eV_per_Å2": 5.5}], "Ga's_neighbours_in_the_pure_crystal": [{"to": "3 O", "distance_Å": 1.95, "stretching_constant_eV_per_Å2": 5.7}, {"to": "1 O", "distance_Å": 2.02, "stretching_constant_eV_per_Å2": 3.2}, {"to": "2 O", "distance_Å": 2.08, "stretching_constant_eV_per_Å2": 1.2}], "principal_stiffnesses_against_moving_that_atom_alone_eV_per_Å2": {"Pb": [18.0, 25.0, 29.1], "Ga in the pure crystal": [12.6, 16.7, 18.4]}}}, "agreement": "At 300 K, 1e20 of these defects per cm³ lower the mean conductivity by 24% in r²SCAN, 21% in HSE06 and 23% in PBEsol. So the methods agree closely on the added resistivity, whose largest value is 1.09 times the smallest. Beside that of the Ga that it replaces, the guest's mean stiffness is 48% higher in r²SCAN, 59% higher in HSE06 and 51% higher in PBEsol. In every method the change of mass alone scatters more than that of the bonds. The lowest resonance is at 2.3 THz in r²SCAN, 2.3 THz in HSE06 and 2.1 THz in PBEsol.", "structure": {"host": {"cell_in_Å": {"r²SCAN": {"a": 12.276, "b": 3.047, "c": 5.822, "β": 103.8}, "HSE06": {"a": 12.285, "b": 3.042, "c": 5.807, "β": 103.736}, "PBEsol": {"a": 12.273, "b": 3.049, "c": 5.811, "β": 103.733}}, "sites_in_r²SCAN": [["Ga", "4i", 0.0907, 0.0, 0.295], ["Ga", "4i", 0.3412, 0.0, 0.1853], ["O", "4i", 0.1647, 0.0, 0.6094], ["O", "4i", 0.1733, 0.0, 0.0629], ["O", "4i", 0.4963, 0.0, 0.7561]], "starting_structure": "a measured one from the Crystallography Open Database"}, "the_guest's_place_in_r²SCAN_as_fractions_of_the_cell": [0.345, 0.0, 0.194], "nearby_atoms_in_r²SCAN_in_Å_from_the_guest_with_x_along_a_and_y_in_the_plane_of_a_and_b": [["Pb", 0.0, 0.0, 0.0], ["O", 2.07, 0.0, 0.34], ["O", -0.43, -1.68, 1.2], ["O", -0.43, 1.68, 1.2], ["O", -2.03, 0.0, -0.77], ["O", 0.14, -1.61, -1.5], ["O", 0.14, 1.61, -1.5], ["Ga", -0.02, 3.13, -0.07], ["Ga", -0.02, -3.13, -0.07], ["Ga", -1.8, -1.56, -2.19], ["Ga", -1.8, 1.56, -2.19], ["O", 1.08, 0.0, 3.1], ["Ga", 0.11, -1.56, 2.98], ["Ga", 0.11, 1.56, 2.98]]}, "notes": {"on all the methods": ["These values are for this defect alone, spread at random, with no clusters or precipitates. The higher concentrations may be far more than the crystal can dissolve.", "A charged defect comes with free carriers or with other defects that balance its charge, and their own scattering is left out, as is any heat that carriers conduct. For a shallow dopant, the free carriers can scatter more than the dopant does.", "The charge's pull on the ions is included only within the supercell. In 16 tests in r²SCAN, carrying it on to 11 Å by Coulomb's law typically raised the added resistivity by about 10% (from −4 to +21%), so it's probably a little low here, unless other charges screen that pull. The rates at the lowest frequencies typically rose by half, and at most nearly threefold, while some others fell. In 56 more tests it moved the lowest resonance by over 10% in about a tenth, and at most by a factor of two.", "Spin–orbit coupling is left out.", "In r²SCAN, the added resistivity at 1e20 per cm³ changes by 3.5% without the finest mesh of wavevectors, by relaxation times, and by 1.6% if the second neighbours' own force constants come from the strain alone.", "One of the pure crystal's shear moduli can be found from its long waves in two ways, which elasticity requires to agree. As speeds of sound, they differ by 8% in r²SCAN, probably from errors in the supercell's most distant force constants. ", "The pure crystal's own force constants and scattering rates were calculated once beforehand, in 1,291 core-hours, which the runs below leave out.", "VASP prints its BRMIX warning once in a charged cell's first, rough run, since that starts from neutral atoms' density. That one is harmless."]}, "run_times": ["r²SCAN relaxation in VASP (90 atoms): 1,411 s on 16 vCPUs (AMD EPYC).", "r²SCAN force constants in VASP, 5 runs (90 atoms): 1,625 to 2,463 s each on 16 vCPUs (AMD EPYC, Intel Xeon).", "the change in the force constants, and the supercell's stability, 4 runs: 1 to 2 s each on 4 vCPUs (AMD EPYC).", "r²SCAN relaxation in VASP (160 atoms): 1,727 s on 32 vCPUs (AMD EPYC).", "r²SCAN force constants in VASP, 5 runs (160 atoms): 1,627 to 3,181 s each on 32 vCPUs (AMD EPYC, Intel Xeon).", "the T-matrix, and the Boltzmann equation in phono3py, 3 runs: 142 to 153 s each on 16 vCPUs (AMD EPYC).", "the scattering's phase shifts, for any resonances, 3 runs: 53 to 79 s each on 16 vCPUs (AMD EPYC, Intel Xeon).", "HSE06 relaxation in VASP (90 atoms): 2,033 s on 32 vCPUs (Intel Xeon).", "HSE06 force constants in VASP, 5 runs (90 atoms): 2,586 to 3,906 s each on 32 vCPUs (AMD EPYC, Intel Xeon).", "PBEsol relaxation in VASP (90 atoms): 218 s on 16 vCPUs (AMD EPYC).", "PBEsol force constants in VASP (90 atoms): 2,165 s on 16 vCPUs (AMD EPYC)."]}